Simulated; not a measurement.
{"formula": "CsTlGeTe5", "space_group": "I4/mcm", "property": "relaxed structure and formation energy", "method": {"name": "r²SCAN+rVV10", "program": "our DFT code"}, "notes": ["A learned potential took the relaxation's first steps, and DFT finished it. No distortion of lower symmetry was looked for, except any that an order of spins or orbitals brings, so the crystal may be unstable against one.", "The values with spin–orbit coupling rest on a further run, with no atom moved. All the others leave it out. In our tests on six compounds, our DFT code and VASP differed by 0.01 eV per atom on average in the coupling's effect on the formation energy.", "The hull is built from a list of measured and predicted phases of these elements, in the same method. Most of those were relaxed by a learned potential and then loosely by DFT, which in a few left the potential's cell as it was.", "Without spin–orbit coupling, which lowers free atoms of Tl, Pb, Bi and Po, the cohesive energy is too high.", "A label such as Te1 counts that element's sites, in the structure's order.", "The formation energy is relative to bcc Cs, hcp Tl, diamond Ge and trigonal Te.", "Our list of phases has no other structure of this formula, so none was compared.", "Its two gaps alone don't show whether spin–orbit coupling has inverted the bands."], "caution": "Some of these results are doubtful; see the notes after them.", "structure": {"cell": {"a": 8.499, "c": 15.346}, "sites": [["Cs", "4c", 0, 0, 0], ["Tl", "4a", 0, 0, 0.25], ["Ge", "4b", 0, 0.5, 0.25], ["Te", "4d", 0, 0.5, 0], ["Te", "16l", 0.1725, 0.6725, 0.1467]], "relaxed_in": "r²SCAN+rVV10", "before_relaxation": {"source": "a calculated one, made by putting other elements into a structure from the Materials Project or the Crystallography Open Database and relaxing it with the learned potential PET-OMat", "space_group": "I4/mcm", "cell": {"a": 8.671, "c": 15.624}, "sites": [["Cs", "4c", 0, 0, 0], ["Tl", "4a", 0, 0, 0.25], ["Ge", "4b", 0, 0.5, 0.25], ["Te", "4d", 0, 0.5, 0], ["Te", "16l", 0.1705, 0.6705, 0.1456]]}}, "values": {"formation_energy_eV_per_atom": -0.436, "energy_above_hull_meV_per_atom": 0, "cohesive_energy_eV_per_atom": 2.9, "band_gap_eV": 0.2, "gap_is_direct": true, "least_direct_gap_eV": 0.2, "density_g_per_cm3": 6.28, "volume_Å3_per_atom": 34.64, "magnetic_order": "none", "formation_energy_with_spin_orbit_eV_per_atom": -0.416, "band_gap_with_spin_orbit_eV": 0.11, "least_direct_gap_with_spin_orbit_eV": 0.11, "dimensions_of_bonding": 3, "is_polar": false, "nearest_neighbours_Å": {"Ge–Te": 2.61, "Te–Te": 3.06, "Tl–Te": 3.52, "Cs–Tl": 3.84}, "neighbours": {"Cs": "2 Tl at 3.84 Å and 12 Te (8 at 3.87 and 4 at 4.25 Å)", "Tl": "8 Te at 3.52 Å and 2 Cs at 3.84 Å", "Ge": "4 Te at 2.61 Å [GeTe₄ tetrahedron, angles 105 to 112°]", "Te1": "4 Te at 3.06 Å and 4 Cs at 4.25 Å", "Te2": "1 Ge at 2.61 Å, 1 Te at 3.06 Å (Ge–Te–Te 85°), 2 Tl at 3.52 Å and 2 Cs at 3.87 Å"}, "lowest_mixture_of_other_formulas": [{"formula": "Tl2GeTe5", "space_group": "P4/mbm", "share_of_atoms": 0.5, "formation_energy_eV_per_atom": -0.189, "structure_is_from": "the Materials Project"}, {"formula": "CsGeTe3", "space_group": "Cc", "share_of_atoms": 0.208, "formation_energy_eV_per_atom": -0.54, "structure_is_by_analogy": true}, {"formula": "Cs2Te5", "space_group": "Cmcm", "share_of_atoms": 0.146, "formation_energy_eV_per_atom": -0.686, "structure_is_from": "the Materials Project"}, {"formula": "Cs2GeTe4", "space_group": "Pnma", "share_of_atoms": 0.146, "formation_energy_eV_per_atom": -0.727, "structure_is_from": "the Materials Project"}], "energy_above_that_mixture_meV_per_atom": -23}, "notes_on_the_results": {"notes": ["With a gap as narrow as this crystal's, r²SCAN+rVV10 can put the wrong valley lowest, as it does in Ge.", "Through its 8 Te, Tl shares edges with 4 Tl and 4 Ge. Through its 4 Te, Ge shares edges with 4 Tl. That count leaves out Cs.", "No moments survive from a start with parallel spins.", "The band gap is direct, at the zone-boundary point k = (0.5, 0.5, 0). Here k is in the reciprocal axes of the conventional cell.", "In r²SCAN+rVV10, a gap as narrow as this crystal's is often half the real one, or less."], "on_the_method": {"known_error": "On compounds with a large volume per atom in our tests, it missed measured formation enthalpies by 0.06 eV per atom and volumes by 1.7% on average. Its competing phases and elements may have used any of our builds. Put on one zero, their energies agreed within 0.13 meV per atom in nine of ten, but about one magnetic run in fifty ended in another state."}}, "run_times": {"relaxation_and_ground_state": ["The learned potential PET-MAD, first guess at the structure, which DFT may not use (16 atoms): 11 s on 4 vCPUs (AMD EPYC).", "Our DFT code, r²SCAN+rVV10 single point, 5 runs (16 atoms): from 14 s (3×3×3 k-mesh, light settings) to 39 s (16 k-points, spin-polarised) on 4 vCPUs (Intel Xeon), summing to 2.1 min.", "Our DFT code, r²SCAN+rVV10 relaxation (16 atoms, 32 k-points, 7 steps): 20 s on 16 vCPUs (Intel Xeon).", "Our DFT code, r²SCAN+rVV10 single point with band energies, 2 runs (16 atoms, 75 k-points): 20 s (bands at 12 k-points) and 27 s (bands at 39 k-points) on 16 vCPUs (Intel Xeon).", "Our DFT code, r²SCAN+rVV10+SOC single point with band energies, 2 runs (16 atoms, 3×3×3 k-mesh): 16 s (bands at 8 k-points) and 17 s (with a search for the band edges over many further k-points) on 16 vCPUs (Intel Xeon).", "Together these used 36 vCPU-minutes."]}}